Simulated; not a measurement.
{"formula": "CsMgNiCl6", "space_group": "C2", "property": "altermagnetism and spin splitting", "method": {"name": "r²SCAN+U+rVV10 (U = 2.4 eV on Ni)", "program": "dft", "known_error": "Its classing of a given order agreed with a second analysis for all 137 antiferromagnets in our tests, so it is as sure as the calculated order and structure."}, "notes": ["In the calculated order, spins are opposed in all of the Ni–Ni pairs at 6.11 Å and in none at 6.40 Å. The real crystal's pattern can be another.", "The remaining notes are on the crystal's structure and ground state.", "In our tests on five chlorides and bromides, the gap in r²SCAN with a U was up to 1.5 eV too narrow.", "r²SCAN+U+rVV10 can choose the wrong magnetic order, or give one to a crystal that really has none."], "structure": {"cell": {"a": 6.404, "b": 10.414, "c": 7.811, "beta": 92.91}, "sites": [["Cs", "2a", 0, 0, 0], ["Mg", "2b", 0, 0.6674, 0.5], ["Ni", "2b", 0, 0.3214, 0.5], ["Cl", "4c", 0.1397, 0.4777, 0.6678], ["Cl", "4c", 0.1733, 0.1734, 0.6647], ["Cl", "4c", 0.2009, 0.8077, 0.692]], "relaxed_in": "r²SCAN+U+rVV10 (U = 2.4 eV on Ni)", "starting_structure": "a calculated one from the Alexandria database"}, "values": {"is_altermagnet": false, "largest_spin_moment_within_a_sphere_μB": 1.18}, "ground_state": {"method": "r²SCAN+U+rVV10", "program": "dft", "energy_above_hull_meV_per_atom": 121, "magnetic_order": "antiferromagnetic"}, "notes_on_the_results": {"notes": ["It isn't an altermagnet, since a translation takes one spin's atoms to the other's, which makes the two spins' bands the same at every k-point. None of the orders that were searched is one."]}}